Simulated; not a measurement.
{"formula": "Ga2Sn2S5", "space_group": "Pna2_1", "property": "an insulator's gap by GW with its levels iterated, and r²SCAN's screening held", "method": {"name": "evGW₀, starting from the crystal as relaxed in r²SCAN", "program": "VASP 6.6.1; our DFT code", "as_run": ["evGW₀, by VASP on top of our DFT code's G₀W₀, on the structure that r²SCAN relaxed in our DFT code, without spin–orbit coupling or phonons. The levels in G are iterated, while the orbitals and the screening stay r²SCAN's."], "by_quantity": ["band gap, least direct gap: evGW₀"], "in_general": "The quasiparticle levels are put back into the Green's function until they reproduce themselves, while the orbitals and the screening stay r²SCAN's. That suits s and p semiconductors, and fails where r²SCAN's bands are poor. Spin–orbit coupling and phonons are left out. On nine simple solids it missed measured gaps, with phonons' effect removed, by 0.1 eV on average and 0.4 at worst. Our DFT code calculates the first step and VASP the further cycles. Our own scripts extrapolate the first step in plane waves and k-points, add the cycles' change, and interpolate onto denser bands."}, "notes": ["evGW₀, by VASP on top of our DFT code's G₀W₀, on the structure that r²SCAN relaxed in our DFT code, without spin–orbit coupling or phonons. The levels in G are iterated, while the orbitals and the screening stay r²SCAN's."], "structure": {"cell": {"a": 12.554, "b": 6.328, "c": 10.973}, "sites": [["Ga", "4a", 0.1815, 0.1546, 0], ["Ga", "4a", 0.2307, 0.6471, 0.1663], ["Sn", "4a", 0.0215, 0.4469, 0.5256], ["Sn", "4a", 0.0377, 0.0496, 0.297], ["S", "4a", 0.0059, 0.1438, 0.0588], ["S", "4a", 0.0597, 0.6469, 0.2416], ["S", "4a", 0.1736, 0.9802, 0.8157], ["S", "4a", 0.2131, 0.4904, 0.6424], ["S", "4a", 0.228, 0.4956, 0.9799]], "relaxed_in": "r²SCAN", "starting_structure": "a measured one from the Crystallography Open Database"}, "values": {"band_gap_by_evGW₀_in_eV": 2.75, "least_direct_gap_by_evGW₀_in_eV": 2.82}, "notes_on_the_results": {"notes": ["Band gap by evGW₀: 2.75 eV, indirect, from Γ to a point near k = (0.36, 0.32, 0.02). The least direct gap is 2.82 eV, at a point near k = (0, 0.27, 0). Here k is in the reciprocal axes of the conventional cell.", "Between the two edge states r²SCAN gives a gap of 1.99 eV, one step of GW from it gives 2.65 and evGW₀ gives 2.75.", "One step keeps only the share Z of the correction, 0.77 at the top and 0.79 at the bottom, and iterating the levels restores part of the rest.", "Convergence: the first step is our DFT code's, extrapolated in its k-mesh and basis, with a remainder that is fitted to higher cutoffs in small cells. What the cycles add to it is VASP's, on 2 k-points with the screening cut off at 100 eV. The numerical error is about ±0.10 eV, its largest part from the first step's extrapolations.", "Spin–orbit coupling narrows r²SCAN's gap by 0.06 eV, which isn't included."], "on_the_method": {"caveats": ["The numerical error is about ±0.10 eV, its largest part from the first step's extrapolations."], "uncertainty_of_the_calculation": {"band gap": "0.1 eV"}}}, "run_times": {"this_calculation": ["Our DFT code, G₀W₀@r²SCAN quasiparticle energies with their ground state, 3 runs (36 atoms): from 38 s (2 k-points, 2,148 bands, 100 eV screening cutoff) to 2.4 min (4 k-points, 2,148 bands, 100 eV screening cutoff) on 16 vCPUs (AMD EPYC), summing to 4.3 min.", "Our DFT code, G₀W₀@r²SCAN quasiparticle energies with their ground state, 3 runs (36 atoms): from 2.0 min (2 k-points, 4,428 bands, 165 eV screening cutoff) to 12 min (2 k-points, 8,531 bands, 260 eV screening cutoff) on 60 vCPUs, summing to 16 min.", "Our DFT code, r²SCAN single point with band energies, 2 runs (36 atoms, 12 k-points): 21 s (bands at 2 k-points) and 26 s (bands at 4 k-points) on 4 vCPUs.", "Our DFT code, r²SCAN+SOC single point with band energies (36 atoms, 12 k-points, with a search for the band edges over many further k-points): 2.4 min on 16 vCPUs (AMD EPYC)."]}}